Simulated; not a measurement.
{"formula": "Y2Ni3ZnSn4", "space_group": "P-4m2", "property": "electric field gradients and quadrupole couplings", "method": {"name": "r²SCAN", "program": "our DFT code", "known_error": "In our tests on 74 crystals, 83 quadrupole couplings of various elements lay typically 10% from the measured ones, and within 25% four times in five, though small ones can be far off."}, "notes": ["The gradients are for atoms at rest. Vzz is the tensor's principal value of largest size. A coupling is the size of eQVzz/h, for the isotope's tabulated quadrupole moment Q (Stone, IAEA, INDC(NDS)-0833, 2021). A site's number counts its element's sites in the structure's order.", "Spin–orbit coupling is left out, which can move the gradients at and beside Sn. In our tests it moved some heavy elements' by next to nothing, and Bi's in Bi₂Se₃ by over half."], "caution": "Some of these results are doubtful; see the notes after them.", "structure": {"cell": {"a": 4.299, "c": 10.597}, "sites": [["Y", "2g", 0, 0.5, 0.2503], ["Ni", "1a", 0, 0, 0], ["Ni", "2g", 0, 0.5, 0.6279], ["Zn", "1b", 0.5, 0.5, 0], ["Sn", "1c", 0.5, 0.5, 0.5], ["Sn", "1d", 0, 0, 0.5], ["Sn", "2g", 0, 0.5, 0.8597]], "relaxed_in": "r²SCAN", "starting_structure": "a guess, made by putting other elements into a known structure and scaling its cell"}, "values": {"sites": {"Y": {"Vzz_1e21_V_per_m2": 3.37, "asymmetry": 0.29}, "Ni1": {"Vzz_1e21_V_per_m2": -0.32, "asymmetry": 0.0, "isotope": "61Ni", "quadrupole_coupling_size_MHz": 1.26, "highest_NQR_line_MHz": 0.63}, "Ni2": {"Vzz_1e21_V_per_m2": -1.42, "asymmetry": 0.19, "isotope": "61Ni", "quadrupole_coupling_size_MHz": 5.55, "highest_NQR_line_MHz": 2.79}, "Zn": {"Vzz_1e21_V_per_m2": -1.37, "asymmetry": 0.0, "Vzz_axis": "along c", "isotope": "67Zn", "quadrupole_coupling_size_MHz": 4.05, "highest_NQR_line_MHz": 1.21}, "Sn1": {"Vzz_1e21_V_per_m2": -11.0, "asymmetry": 0.0}, "Sn2": {"Vzz_1e21_V_per_m2": -11.1, "asymmetry": 0.0}, "Sn3": {"Vzz_1e21_V_per_m2": 4.34, "asymmetry": 0.04}}}, "ground_state": {"method": "r²SCAN", "program": "our DFT code", "energy_above_hull_meV_per_atom": 53, "magnetic_order": "none"}, "notes_on_the_results": {"notes": ["The gradient at Ni1 and Ni2 is less sure than the known error says. In our repeats of gradients over 0.3 × 10²¹ V/m² that passed our other checks, our DFT code's and VASP's sizes differed by over a quarter at 17 of 48 sites of Ni and 12 of 44 of Ir, against 4% of all others.", "At Y, Ni1, Ni2, Sn1, Sn2 and Sn3, a coarser mesh of k-points may change the gradient by up to a quarter, or by 0.04 × 10²¹ V/m² where it is small."]}, "run_times": {"this_property": ["Our DFT code, r²SCAN single point with electric field gradients (10 atoms, 1,960 k-points): 36 s on 16 vCPUs (AMD EPYC).", "Our DFT code, r²SCAN single point with electric field gradients (10 atoms, 968 k-points): 70 s on 4 vCPUs (AMD EPYC).", "Together these used 14 vCPU-minutes."]}}